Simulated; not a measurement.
{"formula": "SrPdSi", "space_group": "P2_13", "property": "band gap", "method": {"name": "HSE06, without phonons or spin–orbit coupling", "program": "dft", "known_error": "In our tests HSE06 closed several narrow gaps, of up to 0.3 eV, and an optical one of 0.75 eV. A zero can also be false where the real crystal has a lower symmetry."}, "caution": "The crystal's structure or ground state is in some doubt; see the notes after the results.", "structure": {"cell": {"a": 6.527}, "sites": [["Sr", "4a", 0.1195, 0.1195, 0.1195], ["Pd", "4a", 0.8405, 0.8405, 0.8405], ["Si", "4a", 0.4117, 0.4117, 0.4117]], "relaxed_in": "r²SCAN", "starting_structure": "a calculated one from the Materials Project"}, "values": {"band_gap_eV": 0.0}, "ground_state": {"method": "r²SCAN", "program": "dft", "energy_above_hull_meV_per_atom": 0, "band_gap_eV": 0.0, "magnetic_order": "none"}, "notes_on_the_results": {"notes": ["The remaining notes are on the crystal's structure and ground state.", "Learned potentials relaxed some other structures of this formula and put them higher, and DFT didn't calculate them, so one may still be lower."]}, "run_times": {"this_property": ["HSE06 single point with band energies (12 atoms, 54 k-points, bands at 1 k-point): 25 s on 16 vCPUs (AMD EPYC)."]}}